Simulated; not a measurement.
{"material": "amorphous Si₉₀B₁₀ oxynitride with 90% N", "nominal_atomic_percent": {"B": 4.26, "N": 51.62, "O": 5.74, "Si": 38.38}, "how_its_cells_were_made": "The learned potential PET-MAD-S 1.6 cooled 6 melts of about 101 atoms (starting temperature 3900 to 4300 K) at 110 to 120 K/ps, with its pressure corrected to DFT's, to 45% of their starting temperature, and then to 300 K in a few ps. VASP, in r²SCAN+rVV10 without spin, then relaxed each glass's atoms and volume at 0 K. Springs kept the hot anions from pairing. So fast a quench leaves more disorder than a real glass has, and the composition may really crystallise or unmix.", "cell": "Number 4 of 6. One cell's values scatter about the glass's.", "atoms_in_the_cell": {"B": 4, "N": 52, "O": 6, "Si": 39}, "structure": {"method": "A learned potential's quench, last relaxed in r²SCAN+rVV10 by our DFT code.", "cubic_cell_side_angstrom": 10.332, "positions_angstrom": {"B": [[5.08, 10.08, 6.39], [7.37, 9.04, 5.96], [3.62, 8.23, 0.43], [4.33, 1.28, 1.47]], "N": [[8.85, 6.57, 1.51], [1.11, 10.09, 6.85], [6.1, 5.05, 5.72], [2.25, 8.7, 0.28], [2.06, 7.6, 2.66], [2.29, 7.74, 8.13], [4.55, 8.0, 9.67], [9.29, 0.49, 3.55], [9.53, 3.04, 3.26], [6.6, 10.16, 6.31], [4.04, 6.31, 4.24], [8.86, 2.87, 8.61], [1.07, 6.36, 10.23], [4.02, 0.99, 2.87], [6.53, 2.62, 7.06], [2.23, 7.74, 5.5], [10.11, 6.72, 6.65], [6.49, 6.25, 0.29], [7.39, 6.63, 7.88], [0.68, 5.53, 4.16], [8.32, 5.62, 4.5], [7.68, 4.04, 1.39], [1.16, 2.69, 7.47], [2.52, 1.07, 9.34], [4.56, 2.19, 8.64], [1.41, 0.33, 2.07], [9.38, 1.55, 6.12], [4.48, 9.27, 5.18], [7.37, 2.53, 4.62], [3.85, 2.61, 1.08], [8.81, 9.26, 5.97], [8.19, 8.33, 3.34], [2.01, 3.03, 3.11], [9.14, 4.15, 6.18], [0.44, 8.7, 4.31], [9.01, 5.57, 9.34], [4.42, 7.85, 1.63], [4.42, 9.79, 7.75], [9.45, 1.65, 0.9], [4.64, 7.1, 6.88], [3.2, 5.2, 1.71], [2.34, 0.5, 4.62], [3.78, 3.87, 6.49], [7.1, 8.98, 0.8], [0.54, 4.47, 1.28], [2.61, 4.13, 9.35], [4.9, 0.41, 0.41], [6.84, 7.75, 5.47], [4.84, 1.31, 5.77], [9.99, 9.12, 1.4], [10.02, 0.49, 8.6], [7.29, 1.2, 9.56]], "O": [[4.54, 3.81, 3.71], [6.5, 6.32, 2.87], [7.09, 1.37, 1.89], [1.81, 5.34, 6.94], [6.51, 4.16, 9.06], [10.04, 8.03, 8.86]], "Si": [[9.02, 1.47, 9.58], [4.01, 7.64, 5.35], [9.17, 6.79, 8.12], [9.76, 2.9, 7.16], [4.8, 2.61, 7.02], [9.21, 9.28, 4.28], [4.52, 4.77, 5.04], [9.76, 5.53, 5.39], [10.04, 0.45, 1.95], [9.72, 0.05, 6.91], [7.28, 5.57, 9.28], [1.23, 7.18, 4.05], [3.56, 6.7, 2.54], [1.26, 7.84, 9.47], [6.64, 0.39, 0.62], [8.29, 2.62, 1.87], [1.5, 6.92, 6.89], [2.27, 1.31, 3.12], [6.28, 6.59, 6.58], [8.54, 8.26, 1.64], [9.02, 1.93, 4.45], [3.49, 3.67, 2.44], [4.0, 8.13, 8.1], [0.57, 4.02, 2.94], [4.04, 0.41, 4.47], [1.98, 5.04, 0.43], [7.14, 2.72, 8.65], [1.4, 8.95, 1.74], [1.31, 1.01, 8.13], [7.59, 4.21, 5.28], [1.59, 9.5, 5.35], [7.43, 6.99, 4.05], [3.32, 2.65, 9.78], [4.2, 0.52, 9.08], [2.35, 3.98, 7.56], [5.8, 7.78, 0.53], [7.36, 5.61, 1.64], [6.66, 1.49, 5.82], [9.9, 5.69, 0.47]]}}, "density": {"method": "The volume that VASP's r²SCAN+rVV10 gave after the learned potential's quench.", "known_error": "It was 4% from the measured density (root mean square) in 45 oxide glasses and dense films.", "g_per_cm3": 2.96}, "thermal_conductivity": {"method": "Calculated by the harmonic theory of Allen and Feldman, in r²SCAN+rVV10 without spin, by our plane-wave PAW DFT code. That relaxed the cell's atoms again at its volume, to 0.003 eV/Å, and found its force constants by perturbation theory, at 500 eV and Γ. They were interpolated to 4×4×4 wavevectors, with the long-ranged forces of the Born charges. A mode's diffusivity sums its couplings to the others by the heat flux, and we gave that sum's delta function a Gaussian's standard deviation of 1.9 meV, which is four spacings of the lower half of the modes. The modes have Bose–Einstein statistics, and the structure is frozen at every temperature. Anharmonicity, the long free paths of sound waves, any electrons' heat and a film's interfaces are left out.", "known_error": "It usually reads low, and it failed its check on films. For about 55 bulk oxide glasses at room temperature, it gave a median 0.8 of the measured value, and 0.65 to 1.1 for eight in ten. About a quarter of those were measured as diffusivities, which we multiplied by our own heat capacities. For 19 oxide and nitride films the median was 0.8 too, but that range was 0.5 to 1.6, and it predicted the changes between one laboratory's films no better than assuming none. In–Zn and In–Ga–Zn oxides read 0.45 to 0.75, and no oxide of Hf or Zr could be checked. Other temperatures are nearly unchecked, and the cold values can be much lower still, as Si₃N₄'s was at 100 K.", "cautions": ["Some of these results are doubtful; see the notes after them."], "at_300_k_w_per_m_k": 1.36, "along_x_y_and_z_at_300_k_w_per_m_k": [1.25, 1.42, 1.41], "by_temperature_w_per_m_k": {"100 K": 0.469, "150 K": 0.776, "200 K": 1.02, "250 K": 1.21, "300 K": 1.36, "400 K": 1.56, "500 K": 1.68, "600 K": 1.76}, "notes_on_the_results": {"cautions": ["In this cell, halving or doubling the Gaussian changes the value at 100 K by 19%."]}}, "dielectric_response": {"method": "Perturbation theory in r²SCAN+rVV10 by our DFT code, on a shifted 2×2×2 mesh, with the ions' part from the harmonic modes at Γ. One soft mode can dominate that part in a cell.", "known_error": "These weren't themselves checked against measurements. In 356 oxide cells both constants were a median 2% above those of a method in VASP, whose static constant erred by about 25% against measured oxides. That one was 1.6 to 1.8 times too high for five of nine films with much La or Zr, and only 0.4 to 0.6 of the four highest measured constants, those of Nb₂O₅, SrTa₂O₆, LaLuO₃ and a bismuth borate.", "electronic_dielectric_constant": 3.9, "static_dielectric_constant": 7.76, "mean_born_charges_e": {"B": 2.09, "N": -2.38, "O": -2.02, "Si": 3.28}}, "run_times": ["r²SCAN+rVV10 relaxation, perturbation theory with a field and Allen–Feldman sums in our DFT code (101 atoms): 331 s on 16 vCPUs (AMD EPYC)."]}